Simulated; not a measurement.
{"material": "amorphous SiO₂/largely crystalline HfO₂ with an oxide layer of 75% Al and 25% Ge", "family": "dipole layers between amorphous silica and largely crystalline hafnia", "design": {"dopant": "Ge", "codopant": "Al", "share": 75}, "added_cations_1e14_per_cm2": {"Al": 5.44, "Ge": 1.81}, "method": "Learned potentials made this structure. NEP89 quenched the two films, and PET-MAD relaxed them, and then, with every mass set to 25 u, melted the middle of the stack at 5000 K, held it at 3200 K for 4.5 ps, cooled it to 1400 K in 9 ps and then to 100 K, and relaxed it. r²SCAN at 500 eV (PAW, Γ point, dipole correction) then relaxed it for up to 12 steps, towards 0.12 eV/Å. Atoms tagged 0 stayed where the potentials put them, and those tagged 2 moved as one body. The undoped stacks' and crystalline oxides' values were calculated beforehand in the DFT code, with the same PAW files. A threshold shift is the vacuum step of a blank, which is the same stack with a layer of HfO₂, less this stack's.", "check_against_measurements": "This method missed its check: for six elements, differences between mean shifts were 0.32 V off, where 0.25 was allowed and predicting no change gives 0.44. That supports a large change's direction, and not its size. The other quantities are unchecked. Measured with Al alone, in other stacks: +40 mV for each 10¹⁴/cm² (Suarez-Segovia et al., IEEE Electron Device Letters), and +0.12 V for 0.56 nm of its oxide (Zheng et al., IEEE Transactions on Electron Devices, 2022). No measured shift was compared for Ge.", "limits": "There is no silicon channel, gate metal or fixed charge, and the layer was put at the interface by hand. The potentials have no explicit long-range electrostatics. PET-MAD's energies favour large dipoles more than r²SCAN's do, so it probably exaggerates differences between layers. The slab's free faces can set its gap. The melt's height is fixed by an assumed volume for each oxide, which the added thickness mostly repeats.", "note": "This is one small glass. Its step scatters from glass to glass by 0.6 to 1.2 V, depending on the layer, so only the mean of many is a prediction. A state's shares are as the DFT code divides it among the atoms, and another division would give other shares.", "zero_of_the_shifts": "The blank only adds HfO₂ to HfO₂, which should shift nothing, yet its vacuum step lies 0.26 ± 0.05 V from that of the stack with no layer, for an unknown cause. So the zero of these shifts is unsure by about that much, and those from the blank were mostly more negative than the measured ones.", "threshold_shift_of_all_cells_V": {"mean": 0.224, "standard_error": 0.083, "cells": 125, "mean_from_the_stack_with_no_layer": 0.476}, "r2SCAN": {"vacuum_step_hafnia_less_silica_eV": -0.281, "slab_gap_eV": 3.848, "highest_filled_state_shares": {"O": 0.95, "Si": 0.0, "Hf": 0.05, "Al": 0.0, "Ge": 0.0}, "lowest_empty_state_shares": {"O": 0.62, "Si": 0.08, "Hf": 0.07, "Al": 0.09, "Ge": 0.14}, "threshold_shift_V": -1.364, "largest_force_left_eV_per_angstrom": 0.381, "dopants": {"Al": {"effective_coordination_number": 3.86, "oxygen_bond_angstrom": 1.782, "share_of_its_oxygens_on_Si": 0.6, "share_of_its_oxygens_on_Hf": 0.35}, "Ge": {"effective_coordination_number": 4.32, "oxygen_bond_angstrom": 1.793, "share_of_its_oxygens_on_Si": 0.33, "share_of_its_oxygens_on_Hf": 0.56}}, "Si_O_Si_bridges": 41, "oxygens_on_one_Si": 14, "O_O_bonds": 0}, "structure_from_the_learned_potentials": {"cell_angstrom": [10.5, 10.5, 29.0], "elements": "O O O O O O Si Si Si O O O Si O Si Si Si Si O O O O O Si O O O Si O O Si O O O Si O O O Si O O Si O O O O O Si Si O Si O O O O O Si O O Si O Si O Si Si Si O O Si O O O O Hf Hf O Hf Hf O O Hf O O O Hf O O O O O O O Hf O Hf O O O O O Hf Hf O O O Hf Hf Hf O Hf O Hf O O O Hf O Hf O O O O O Hf O O O O O Hf O O Hf O Hf O O O Hf O O Hf Hf O O O Al O O Al O O Al O O Al Al Ge O Ge O O O Al O", "tags": "110011000000110100011000011101011011011011000001000010111000010101010111122221121222212121222121212221222112111121121212212111122212111111112212111111111111111111111", "positions_angstrom": [[10.362, 1.878, 13.834], [2.963, 4.472, 10.224], [2.245, 6.961, 6.15], [9.739, 0.756, 5.363], [8.47, 7.282, 13.784], [7.804, 10.061, 9.624], [4.377, 3.445, 6.931], [8.325, 4.834, 6.711], [2.793, 5.748, 7.078], [3.972, 4.904, 6.299], [1.731, 2.239, 9.001], [9.006, 8.667, 5.691], [5.355, 1.107, 11.941], [2.374, 0.712, 13.234], [6.05, 4.673, 8.939], [9.124, 10.015, 10.622], [5.438, 9.182, 6.767], [8.047, 7.608, 6.488], [8.058, 1.578, 7.134], [2.464, 4.994, 15.959], [10.272, 5.439, 12.599], [2.16, 9.079, 7.9], [0.265, 2.458, 6.94], [9.608, 6.411, 8.722], [4.755, 3.789, 8.491], [6.972, 3.932, 10.056], [4.142, 6.652, 17.449], [8.522, 8.865, 13.547], [3.973, 8.956, 6.092], [8.919, 3.531, 11.667], [6.451, 1.424, 7.011], [6.7, 2.029, 11.863], [3.29, 6.865, 11.1], [10.213, 9.863, 7.57], [9.827, 4.924, 11.192], [0.39, 4.225, 10.192], [1.187, 9.284, 5.493], [5.346, 5.87, 9.772], [2.824, 2.113, 12.681], [9.506, 5.06, 7.824], [9.179, 6.063, 10.255], [3.505, 7.239, 12.672], [5.422, 9.258, 8.41], [1.712, 4.614, 7.55], [3.032, 2.526, 6.817], [6.487, 8.022, 6.361], [5.645, 2.652, 6.299], [3.715, 5.925, 9.878], [9.346, 2.083, 6.274], [3.34, 6.514, 8.39], [2.411, 8.58, 6.364], [6.914, 4.845, 7.558], [8.606, 9.214, 11.965], [8.411, 7.38, 8.097], [10.496, 9.359, 9.971], [9.578, 0.98, 11.08], [1.773, 3.391, 10.212], [0.404, 7.352, 8.493], [8.251, 6.157, 5.774], [1.647, 2.975, 7.572], [6.047, 0.08, 6.208], [1.852, 6.222, 15.02], [5.942, 1.275, 8.544], [7.191, 3.543, 11.608], [10.173, 9.781, 5.949], [6.205, 10.352, 9.365], [8.738, 3.546, 5.79], [5.49, 10.449, 10.818], [0.667, 8.96, 8.514], [6.641, 4.573, 12.691], [2.131, 7.584, 15.882], [1.51, 2.609, 11.684], [5.087, 7.214, 13.038], [2.138, 4.449, 22.105], [9.135, 4.443, 22.111], [0.386, 0.308, 21.813], [0.391, 7.033, 23.206], [7.267, 8.406, 19.474], [4.412, 8.82, 15.176], [7.389, 5.558, 21.826], [9.238, 0.39, 18.31], [7.389, 0.309, 21.82], [5.64, 5.889, 23.637], [0.37, 3.029, 21.622], [3.887, 1.78, 23.206], [0.492, 4.158, 17.872], [2.136, 0.64, 23.623], [5.884, 1.777, 19.372], [5.635, 3.077, 23.59], [5.742, 4.258, 19.932], [2.146, 8.333, 23.569], [3.905, 8.282, 21.618], [0.382, 1.781, 23.205], [2.683, 6.169, 13.633], [3.896, 7.035, 23.205], [0.321, 9.552, 17.81], [9.142, 8.33, 23.583], [7.396, 4.183, 17.514], [2.142, 5.893, 23.629], [2.13, 3.079, 23.572], [5.641, 9.694, 22.101], [0.662, 8.465, 19.488], [9.138, 0.635, 23.631], [3.891, 0.309, 21.811], [5.646, 8.331, 23.581], [7.49, 3.108, 19.365], [5.355, 0.192, 18.243], [5.641, 4.444, 22.114], [0.289, 6.058, 15.109], [4.181, 2.971, 19.548], [2.227, 3.99, 19.841], [3.633, 3.362, 15.708], [5.633, 0.634, 23.629], [7.481, 1.774, 14.798], [9.896, 1.222, 16.314], [7.385, 1.781, 23.213], [3.587, 9.467, 17.65], [9.137, 9.694, 22.104], [2.83, 8.652, 12.955], [9.144, 5.887, 23.635], [3.895, 3.03, 21.624], [8.348, 4.622, 14.814], [3.893, 5.557, 21.821], [2.031, 0.416, 17.618], [9.18, 9.256, 19.865], [3.571, 1.23, 18.745], [5.646, 9.424, 19.894], [9.129, 3.078, 23.589], [7.383, 3.028, 21.628], [2.139, 9.698, 22.098], [1.468, 6.798, 18.847], [0.388, 5.555, 21.82], [2.137, 5.167, 18.076], [9.03, 1.724, 19.828], [0.185, 3.103, 19.552], [9.08, 4.294, 19.984], [1.691, 10.243, 15.445], [6.836, 6.839, 18.407], [8.457, 2.834, 16.023], [2.542, 1.972, 16.462], [0.385, 8.28, 21.62], [7.394, 7.034, 23.212], [5.898, 5.501, 17.285], [7.395, 8.279, 21.623], [6.273, 6.499, 15.409], [9.705, 9.63, 14.334], [9.446, 5.86, 14.09], [7.4, 9.829, 18.042], [7.944, 1.87, 17.67], [5.828, 7.925, 14.43], [3.166, 3.19, 13.799], [4.088, 4.094, 17.802], [6.618, 4.981, 14.393], [5.453, 0.671, 16.324], [0.686, 1.404, 18.69], [10.163, 2.139, 12.142], [2.978, 9.857, 14.153], [3.621, 8.075, 16.63], [7.035, 9.311, 14.282], [0.154, 0.491, 14.887], [5.157, 0.544, 13.456], [2.027, 9.665, 19.966], [4.038, 2.015, 11.601], [6.304, 0.491, 14.822], [5.53, 4.103, 15.485]]}, "structure_after_r2SCAN": {"cell_angstrom": [10.5, 10.5, 29.0], "elements": "O O O O O O Si Si Si O O O Si O Si Si Si Si O O O O O Si O O O Si O O Si O O O Si O O O Si O O Si O O O O O Si Si O Si O O O O O Si O O Si O Si O Si Si Si O O Si O O O O Hf Hf O Hf Hf O O Hf O O O Hf O O O O O O O Hf O Hf O O O O O Hf Hf O O O Hf Hf Hf O Hf O Hf O O O Hf O Hf O O O O O Hf O O O O O Hf O O Hf O Hf O O O Hf O O Hf Hf O O O Al O O Al O O Al O O Al Al Ge O Ge O O O Al O", "tags": "110011000000110100011000011101011011011011000001000010111000010101010111122221121222212121222121212221222112111121121212212111122212111111112212111111111111111111111", "positions_angstrom": [[10.512, 2.079, 13.792], [2.984, 4.523, 10.234], [2.245, 6.961, 6.15], [9.739, 0.756, 5.363], [8.899, 7.367, 13.69], [7.862, 10.107, 9.54], [4.377, 3.445, 6.931], [8.325, 4.834, 6.711], [2.793, 5.748, 7.078], [3.972, 4.904, 6.299], [1.731, 2.239, 9.001], [9.006, 8.667, 5.691], [5.373, 1.091, 11.889], [2.303, 0.842, 13.315], [6.05, 4.673, 8.939], [9.179, 10.086, 10.55], [5.438, 9.182, 6.767], [8.047, 7.608, 6.488], [8.058, 1.578, 7.134], [2.912, 5.096, 15.741], [10.542, 5.41, 12.47], [2.16, 9.079, 7.9], [0.265, 2.458, 6.94], [9.608, 6.411, 8.722], [4.755, 3.789, 8.491], [7.002, 3.907, 10.0], [4.653, 6.684, 17.34], [8.897, 8.944, 13.428], [3.973, 8.956, 6.092], [8.974, 3.569, 11.602], [6.451, 1.424, 7.011], [6.664, 2.076, 11.831], [3.415, 6.997, 11.033], [10.213, 9.863, 7.57], [9.903, 4.94, 11.132], [0.406, 4.251, 10.066], [1.187, 9.284, 5.493], [5.38, 5.881, 9.753], [2.827, 2.204, 12.625], [9.506, 5.06, 7.824], [9.182, 6.078, 10.252], [3.847, 7.488, 12.534], [5.422, 9.258, 8.41], [1.712, 4.614, 7.55], [3.032, 2.526, 6.817], [6.487, 8.022, 6.361], [5.645, 2.652, 6.299], [3.753, 5.968, 9.876], [9.346, 2.083, 6.274], [3.34, 6.514, 8.39], [2.411, 8.58, 6.364], [6.914, 4.845, 7.558], [8.709, 9.235, 11.844], [8.411, 7.38, 8.097], [10.57, 9.426, 9.954], [9.604, 1.058, 11.024], [1.794, 3.441, 10.165], [0.404, 7.352, 8.493], [8.251, 6.157, 5.774], [1.647, 2.975, 7.572], [6.047, 0.08, 6.208], [2.231, 6.371, 14.956], [5.942, 1.275, 8.544], [7.243, 3.563, 11.555], [10.173, 9.781, 5.949], [6.248, 10.347, 9.342], [8.738, 3.546, 5.79], [5.59, 10.411, 10.82], [0.667, 8.96, 8.514], [6.788, 4.646, 12.608], [2.545, 7.58, 16.009], [1.53, 2.667, 11.625], [5.438, 7.361, 12.797], [2.768, 4.654, 21.827], [9.765, 4.648, 21.833], [1.016, 0.513, 21.535], [1.021, 7.238, 22.928], [7.895, 8.548, 19.223], [4.83, 8.772, 15.026], [8.019, 5.763, 21.548], [9.834, 0.517, 18.035], [8.019, 0.514, 21.542], [6.27, 6.094, 23.359], [1.0, 3.235, 21.344], [4.517, 1.985, 22.928], [1.127, 4.372, 17.648], [2.766, 0.845, 23.345], [6.495, 1.95, 19.139], [6.265, 3.282, 23.312], [6.346, 4.501, 19.448], [2.776, 8.538, 23.291], [4.535, 8.487, 21.339], [1.012, 1.986, 22.927], [3.006, 6.524, 13.56], [4.526, 7.24, 22.927], [0.899, 9.653, 17.586], [9.772, 8.535, 23.305], [7.986, 4.29, 17.192], [2.772, 6.098, 23.351], [2.76, 3.284, 23.294], [6.272, 9.9, 21.823], [1.253, 8.606, 19.267], [9.768, 0.84, 23.353], [4.521, 0.514, 21.533], [6.276, 8.536, 23.303], [8.134, 3.243, 19.03], [5.933, 0.315, 18.086], [6.271, 4.649, 21.836], [0.669, 6.2, 14.985], [4.762, 3.089, 19.284], [2.844, 4.16, 19.615], [4.053, 3.467, 15.49], [6.263, 0.84, 23.35], [7.83, 1.71, 14.463], [10.425, 1.183, 16.037], [8.015, 1.986, 22.935], [4.19, 9.516, 17.536], [9.767, 9.899, 21.826], [3.334, 8.99, 12.707], [9.774, 6.092, 23.357], [4.525, 3.235, 21.346], [8.755, 4.604, 14.543], [4.523, 5.762, 21.543], [2.614, 0.451, 17.45], [9.784, 9.432, 19.622], [4.158, 1.356, 18.545], [6.281, 9.56, 19.673], [9.759, 3.283, 23.31], [8.013, 3.233, 21.35], [2.77, 9.904, 21.819], [2.105, 6.919, 18.846], [1.018, 5.76, 21.542], [2.763, 5.387, 17.89], [9.645, 1.889, 19.518], [0.816, 3.278, 19.267], [9.69, 4.45, 19.699], [2.212, 10.172, 15.335], [7.387, 6.965, 18.224], [8.981, 2.732, 15.587], [3.196, 1.893, 16.147], [1.015, 8.485, 21.342], [8.024, 7.24, 22.934], [6.425, 5.497, 17.356], [8.025, 8.484, 21.344], [6.642, 6.459, 15.232], [10.172, 9.776, 13.981], [9.83, 5.924, 13.99], [7.996, 9.945, 17.798], [8.515, 1.964, 17.346], [6.22, 7.874, 14.258], [3.335, 3.333, 13.598], [4.549, 4.133, 17.544], [6.996, 4.948, 14.323], [5.957, 0.643, 16.171], [1.272, 1.593, 18.342], [10.184, 2.211, 12.103], [3.522, 10.058, 14.038], [4.122, 8.117, 16.536], [7.391, 9.336, 14.145], [0.77, 0.545, 14.594], [5.198, 0.525, 13.448], [2.593, 9.878, 19.668], [3.988, 1.86, 11.534], [6.651, 0.46, 14.638], [5.972, 3.935, 15.293]]}, "run_times": ["melt and quench of 2 cells with the learned potential PET-MAD, 64 runs (165 atoms): 2,256 to 6,742 s each on 4 vCPUs (AMD EPYC, Intel Xeon).", "r²SCAN relaxation, 128 runs (165 atoms): 96 to 715 s each on 16 vCPUs (AMD EPYC, Intel Xeon).", "HSE06 single point, 4 runs (165 atoms): 383 to 537 s each on 16 vCPUs (AMD EPYC)."]}